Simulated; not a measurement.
{"material": "amorphous Be₀.₉Si₀.₁O₁.₁ on Si", "family": "amorphous insulators on silicon, germanium and other cubic channels", "design": {"channel": "Si", "host": "Be", "guest": "Si", "share": 0.1, "nitrogen": 0}, "what": "one cell of amorphous Be₀.₉Si₀.₁O₁.₁", "formula": "Be62O76Si7", "method": "Quenched from the melt with the learned potential PET-MAD, which also gave the vibrations, and relaxed with its cell in r²SCAN (our DFT code). The gap with vibrations is from one snapshot, so its difference from the gap at rest is noisy. A gap is at Γ. It passes over one filled level for every 20 anions, and up to as many empty ones that are spread over fewer than ten atoms. The optical permittivity is from r²SCAN in VASP.", "check_against_measurements": {"summary": "This method failed its check, against internal photoemission from one group on 12 channels and photoemission from seven groups on silicon. Between channels, a change in the insulator's conduction edge over the channel's valence edge was 0.68 eV off (root mean square), where 0.5 was allowed and predicting no change gives 0.70. A change of insulator was 0.69 eV off for electrons, against 0.64, and 0.87 for holes, against 0.92. Without silica, both were about twice as far off as predicting no change. Against internal photoemission, the conduction edges of insulators other than silica lay 0.5 eV too low on silicon, on average, and 0.5 eV too high on germanium. Barriers for holes were 0.7 eV too high on average, and Al₂O₃'s and HfO₂'s on silicon 0.9 to 2.3 eV too high. Nine of the alloy channels weren't compared, SiGe among them. The channel's gap, which the barrier for electrons subtracts, is unchecked, as are the density, the permittivity and the bonds.", "properties": {}}, "caveats": ["By our own rule, a cell is partly crystallised if its cations' strongest Bragg peak is over half a perfect crystal's. Glassy ones have 0.15 to 0.4 of it, and some lie between.", "The hybrid's gaps of these glasses can miss those of real films by about 2 eV either way. Silica's is 9.9 eV against a measured 8.9 (Afanas'ev and Stesmans, 2000)."], "quench_ps": 14.7, "partly_crystallised": false, "density_g_cm3": 2.34, "optical_permittivity_zz": 2.554, "gap_ev": {"r2scan": 5.509, "hse06": 6.647, "dielectric_dependent_pbe0": 8.807, "dielectric_dependent_pbe0_with_vibrations": 8.587}, "cations": {"Be": {"anions_around": 3.387, "median_bond_angstrom": 1.585}, "Si": {"anions_around": 4.0, "median_bond_angstrom": 1.625}}, "largest_force_left_ev_angstrom": 0.027, "structure_from_learned_potential": {"lattice_angstrom": [[11.24, 0.0, 0.0], [0.0, 11.24, 0.0], [0.0, 0.0, 11.24]], "sites_fractional": [["O", 0.5309, 0.2992, 0.2449], ["O", 0.5546, 0.8131, 0.4166], ["Be", 0.6922, 0.4729, 0.6522], ["O", 0.0673, 0.997, 0.4025], ["O", 0.5837, 0.4005, 0.5927], ["O", 0.8626, 0.6963, 0.0178], ["Be", 0.3479, 0.7705, 0.1611], ["Be", 0.0649, 0.8701, 0.8389], ["Be", 0.1721, 0.6776, 0.5012], ["Be", 0.659, 0.6297, 0.1982], ["O", 0.043, 0.8465, 0.9755], ["O", 0.4979, 0.4854, 0.1128], ["O", 0.7006, 0.2207, 0.4848], ["O", 0.2855, 0.3313, 0.1936], ["Be", 0.0781, 0.4667, 0.4385], ["Be", 0.9117, 0.1575, 0.9559], ["O", 0.4018, 0.4633, 0.3477], ["O", 0.3388, 0.6401, 0.1992], ["O", 0.8481, 0.1991, 0.8418], ["O", 0.8216, 0.0232, 0.501], ["O", 0.5425, 0.0376, 0.924], ["Be", 0.6684, 0.0585, 0.2755], ["O", 0.9293, 0.237, 0.4462], ["O", 0.2424, 0.6748, 0.8348], ["O", 0.7182, 0.8771, 0.974], ["O", 0.6994, 0.3726, 0.1397], ["Be", 0.1574, 0.1369, 0.957], ["Be", 0.1943, 0.3062, 0.8655], ["O", 0.3842, 0.0351, 0.7255], ["Si", 0.8419, 0.3535, 0.1207], ["Be", 0.74, 0.7493, 0.0032], ["O", 0.7234, 0.6403, 0.459], ["Be", 0.4678, 0.9605, 0.8341], ["Be", 0.2206, 0.3001, 0.3087], ["Be", 0.8852, 0.1232, 0.1766], ["O", 0.3543, 0.4117, 0.5588], ["Be", 0.3144, 0.0912, 0.3804], ["O", 0.4783, 0.1908, 0.5579], ["Be", 0.8491, 0.9044, 0.5497], ["Be", 0.3069, 0.4886, 0.4434], ["Be", 0.9667, 0.4818, 0.9185], ["O", 0.8005, 0.4185, 0.5912], ["O", 0.8674, 0.0054, 0.1012], ["Be", 0.5537, 0.9425, 0.4485], ["Be", 0.3286, 0.1666, 0.7446], ["O", 0.9725, 0.8419, 0.554], ["O", 0.3243, 0.2329, 0.3866], ["Be", 0.5113, 0.9647, 0.1661], ["Si", 0.9854, 0.7343, 0.6559], ["O", 0.6246, 0.2428, 0.7658], ["Be", 0.4385, 0.5564, 0.2497], ["Be", 0.6489, 0.3596, 0.2686], ["Be", 0.73, 0.1592, 0.7871], ["O", 0.0263, 0.0827, 0.9595], ["O", 0.2027, 0.1714, 0.8166], ["O", 0.1684, 0.2829, 0.9944], ["Si", 0.7969, 0.5458, 0.3708], ["O", 0.5879, 0.5177, 0.888], ["Be", 0.5742, 0.6, 0.7783], ["O", 0.7906, 0.5962, 0.2303], ["Be", 0.8544, 0.5874, 0.0963], ["Be", 0.6482, 0.9528, 0.8845], ["O", 0.5208, 0.2639, 0.9945], ["O", 0.7078, 0.427, 0.375], ["O", 0.26, 0.2206, 0.6207], ["Be", 0.534, 0.2772, 0.6646], ["Be", 0.3086, 0.0746, 0.1343], ["Si", 0.5376, 0.5758, 0.006], ["Be", 0.4301, 0.7001, 0.6337], ["Be", 0.3083, 0.3592, 0.6859], ["Be", 0.3235, 0.5899, 0.0725], ["Be", 0.3044, 0.9134, 0.747], ["O", 0.2022, 0.4035, 0.7654], ["O", 0.0697, 0.938, 0.1684], ["O", 0.1884, 0.5566, 0.4449], ["Be", 0.2972, 0.8733, 0.5142], ["Be", 0.4026, 0.3345, 0.2819], ["Be", 0.436, 0.0506, 0.5927], ["Be", 0.4787, 0.4804, 0.5459], ["Be", 0.5028, 0.1287, 0.0184], ["O", 0.9639, 0.7857, 0.7885], ["Be", 0.9895, 0.9749, 0.043], ["Be", 0.1283, 0.8501, 0.0846], ["O", 0.4586, 0.6636, 0.7587], ["O", 0.5747, 0.8718, 0.7853], ["O", 0.8655, 0.2219, 0.0702], ["Be", 0.0758, 0.4224, 0.7151], ["O", 0.1678, 0.8883, 0.7541], ["O", 0.4436, 0.0768, 0.1324], ["O", 0.0393, 0.596, 0.9149], ["O", 0.1185, 0.6818, 0.6337], ["O", 0.5752, 0.0572, 0.3747], ["O", 0.3653, 0.871, 0.873], ["Be", 0.177, 0.5816, 0.9108], ["O", 0.4153, 0.2892, 0.7626], ["O", 0.2422, 0.0637, 0.2606], ["Be", 0.9943, 0.282, 0.3158], ["O", 0.2349, 0.5053, 0.0171], ["Be", 0.1456, 0.1899, 0.6913], ["Be", 0.517, 0.776, 0.2938], ["O", 0.7474, 0.8302, 0.6156], ["Be", 0.7533, 0.6766, 0.6023], ["O", 0.3513, 0.9991, 0.4818], ["Be", 0.2284, 0.3758, 0.0749], ["O", 0.5649, 0.98, 0.5818], ["O", 0.6765, 0.6006, 0.6903], ["O", 0.257, 0.8221, 0.0758], ["Be", 0.5801, 0.673, 0.4401], ["O", 0.9097, 0.364, 0.2434], ["O", 0.9302, 0.5297, 0.4208], ["O", 0.0167, 0.1533, 0.2392], ["O", 0.7885, 0.1274, 0.2908], ["O", 0.3342, 0.8063, 0.6341], ["Be", 0.078, 0.883, 0.4675], ["Be", 0.3517, 0.2616, 0.5207], ["O", 0.0158, 0.2195, 0.6697], ["Be", 0.9723, 0.7193, 0.9312], ["O", 0.648, 0.9751, 0.1734], ["O", 0.4795, 0.6191, 0.5283], ["O", 0.2517, 0.0453, 0.0133], ["O", 0.6427, 0.663, 0.0653], ["Be", 0.7472, 0.9526, 0.0843], ["O", 0.5574, 0.6404, 0.289], ["O", 0.1087, 0.3487, 0.3658], ["O", 0.4189, 0.6563, 0.9867], ["Be", 0.5264, 0.2781, 0.858], ["Be", 0.3747, 0.7127, 0.8622], ["Si", 0.8177, 0.1469, 0.4337], ["O", 0.8854, 0.4652, 0.0347], ["Be", 0.9369, 0.2721, 0.7737], ["O", 0.9769, 0.3979, 0.8109], ["O", 0.1913, 0.8066, 0.455], ["Si", 0.0967, 0.0361, 0.27], ["Be", 0.551, 0.3439, 0.1072], ["Be", 0.9108, 0.5016, 0.5649], ["Be", 0.5792, 0.1565, 0.4689], ["Be", 0.2934, 0.9172, 0.9814], ["Be", 0.993, 0.2914, 0.5558], ["O", 0.7253, 0.0219, 0.7619], ["O", 0.0344, 0.4263, 0.5794], ["O", 0.4523, 0.8475, 0.2023], ["Si", 0.6557, 0.925, 0.68], ["Be", 0.7046, 0.3613, 0.505], ["O", 0.8906, 0.6324, 0.6255], ["Be", 0.2093, 0.7486, 0.723]]}, "structure_after_r2scan": {"lattice_angstrom": [[11.455, 0.069, 0.144], [0.069, 10.913, 0.006], [0.144, 0.006, 11.195]], "sites_fractional": [["O", 0.5368, 0.2936, 0.2519], ["O", 0.5758, 0.8167, 0.4017], ["Be", 0.693, 0.4603, 0.6619], ["O", 0.0667, 0.0029, 0.409], ["O", 0.5837, 0.4045, 0.589], ["O", 0.8628, 0.6995, 0.015], ["Be", 0.354, 0.7757, 0.1667], ["Be", 0.0644, 0.88, 0.8437], ["Be", 0.1691, 0.6758, 0.507], ["Be", 0.6619, 0.6146, 0.1871], ["O", 0.0504, 0.8403, 0.9806], ["O", 0.4989, 0.481, 0.1184], ["O", 0.6997, 0.2179, 0.4889], ["O", 0.2903, 0.3276, 0.193], ["Be", 0.0792, 0.4631, 0.438], ["Be", 0.9098, 0.1517, 0.9506], ["O", 0.4055, 0.4634, 0.3507], ["O", 0.3445, 0.6423, 0.2038], ["O", 0.8476, 0.1932, 0.8366], ["O", 0.8165, 0.0131, 0.4875], ["O", 0.5334, 0.0368, 0.9233], ["Be", 0.6622, 0.0765, 0.267], ["O", 0.9256, 0.2342, 0.4445], ["O", 0.2434, 0.6733, 0.8365], ["O", 0.7138, 0.8778, 0.9708], ["O", 0.7015, 0.3748, 0.1424], ["Be", 0.1535, 0.1363, 0.9577], ["Be", 0.1875, 0.3109, 0.8678], ["O", 0.3841, 0.0369, 0.7258], ["Si", 0.8416, 0.3518, 0.1198], ["Be", 0.7399, 0.7452, 0.9942], ["O", 0.7276, 0.6389, 0.4618], ["Be", 0.4638, 0.9603, 0.8319], ["Be", 0.2225, 0.296, 0.308], ["Be", 0.8833, 0.1175, 0.1757], ["O", 0.3568, 0.4213, 0.5625], ["Be", 0.3105, 0.0921, 0.3824], ["O", 0.4786, 0.1938, 0.5607], ["Be", 0.8464, 0.8981, 0.5482], ["Be", 0.3083, 0.4903, 0.4447], ["Be", 0.9674, 0.4765, 0.9159], ["O", 0.8004, 0.4119, 0.5933], ["O", 0.8681, 0.9927, 0.1056], ["Be", 0.5697, 0.9449, 0.4425], ["Be", 0.3313, 0.1739, 0.7479], ["O", 0.9706, 0.8407, 0.558], ["O", 0.327, 0.2361, 0.3896], ["Be", 0.5097, 0.9763, 0.1605], ["Si", 0.9832, 0.733, 0.6624], ["O", 0.629, 0.2669, 0.7676], ["Be", 0.4435, 0.5555, 0.2494], ["Be", 0.6528, 0.3556, 0.2725], ["Be", 0.7256, 0.1694, 0.7857], ["O", 0.0245, 0.0756, 0.9558], ["O", 0.2019, 0.1737, 0.8185], ["O", 0.1634, 0.2862, 0.9986], ["Si", 0.801, 0.5453, 0.3685], ["O", 0.5628, 0.4869, 0.8831], ["Be", 0.5657, 0.5855, 0.7751], ["O", 0.7926, 0.5982, 0.227], ["Be", 0.8585, 0.5888, 0.0951], ["Be", 0.6385, 0.9519, 0.8845], ["O", 0.5269, 0.2707, 0.9967], ["O", 0.7128, 0.4246, 0.3748], ["O", 0.2635, 0.2247, 0.6238], ["Be", 0.5312, 0.2834, 0.6697], ["Be", 0.302, 0.0864, 0.1344], ["Si", 0.5325, 0.5647, 0.0036], ["Be", 0.4311, 0.7017, 0.6325], ["Be", 0.3105, 0.3714, 0.6916], ["Be", 0.3196, 0.5992, 0.0761], ["Be", 0.3018, 0.9157, 0.7489], ["O", 0.199, 0.4128, 0.7685], ["O", 0.0709, 0.9302, 0.1757], ["O", 0.1878, 0.5536, 0.4455], ["Be", 0.293, 0.8737, 0.5169], ["Be", 0.4056, 0.33, 0.2856], ["Be", 0.4339, 0.0496, 0.5904], ["Be", 0.4818, 0.4858, 0.5397], ["Be", 0.4985, 0.1352, 0.0146], ["O", 0.9644, 0.7918, 0.7942], ["Be", 0.9908, 0.9665, 0.0477], ["Be", 0.1334, 0.8439, 0.0889], ["O", 0.456, 0.6561, 0.7561], ["O", 0.5718, 0.8685, 0.7843], ["O", 0.8633, 0.2165, 0.0669], ["Be", 0.0762, 0.4257, 0.713], ["O", 0.1672, 0.8933, 0.7566], ["O", 0.4338, 0.0864, 0.1301], ["O", 0.0415, 0.5912, 0.9136], ["O", 0.1154, 0.6782, 0.6408], ["O", 0.5748, 0.0641, 0.3716], ["O", 0.3625, 0.8697, 0.8723], ["Be", 0.1775, 0.5774, 0.911], ["O", 0.4152, 0.3003, 0.7653], ["O", 0.2358, 0.0711, 0.2635], ["Be", 0.9921, 0.2808, 0.3116], ["O", 0.2351, 0.5103, 0.0235], ["Be", 0.1504, 0.185, 0.6906], ["Be", 0.5305, 0.7775, 0.2839], ["O", 0.7462, 0.8267, 0.6188], ["Be", 0.7534, 0.6709, 0.61], ["O", 0.3467, 0.0006, 0.4834], ["Be", 0.2292, 0.3766, 0.0785], ["O", 0.5617, 0.9746, 0.5778], ["O", 0.6786, 0.5927, 0.7033], ["O", 0.2616, 0.8183, 0.0801], ["Be", 0.5909, 0.676, 0.4358], ["O", 0.9104, 0.3665, 0.2395], ["O", 0.9304, 0.5294, 0.4205], ["O", 0.0106, 0.1498, 0.2355], ["O", 0.7844, 0.1357, 0.2865], ["O", 0.3311, 0.8045, 0.6352], ["Be", 0.0763, 0.886, 0.4748], ["Be", 0.3546, 0.2654, 0.5243], ["O", 0.0219, 0.2064, 0.6643], ["Be", 0.9757, 0.7188, 0.9321], ["O", 0.643, 0.9989, 0.159], ["O", 0.4875, 0.6283, 0.5241], ["O", 0.2461, 0.0463, 0.0168], ["O", 0.6467, 0.6453, 0.049], ["Be", 0.7456, 0.9555, 0.0799], ["O", 0.5645, 0.6362, 0.2818], ["O", 0.107, 0.3416, 0.3625], ["O", 0.4209, 0.6541, 0.9856], ["Be", 0.5368, 0.3233, 0.8663], ["Be", 0.3729, 0.7099, 0.8611], ["Si", 0.8149, 0.1453, 0.4299], ["O", 0.8837, 0.4634, 0.0301], ["Be", 0.9401, 0.2628, 0.7672], ["O", 0.9795, 0.3902, 0.8082], ["O", 0.1885, 0.8077, 0.4613], ["Si", 0.0945, 0.0355, 0.2733], ["Be", 0.5551, 0.3403, 0.1138], ["Be", 0.909, 0.4967, 0.5655], ["Be", 0.5784, 0.1615, 0.4697], ["Be", 0.294, 0.9172, 0.9842], ["Be", 0.9974, 0.2813, 0.5508], ["O", 0.7129, 0.0299, 0.7552], ["O", 0.0334, 0.4216, 0.5779], ["O", 0.4604, 0.8516, 0.1978], ["Si", 0.6514, 0.925, 0.678], ["Be", 0.7051, 0.3617, 0.5061], ["O", 0.8902, 0.6288, 0.6336], ["Be", 0.207, 0.7485, 0.7264]]}, "run_times": ["r²SCAN and HSE06 on the channel's crystal in our DFT code (8 atoms): 26 s on 16 vCPUs (Intel Xeon).", "melt, quench and vibrations of the glass with PET-MAD, 6 runs (145 atoms): 2,583 to 5,007 s each on 4 vCPUs (AMD EPYC).", "r²SCAN relaxation of the glass in our DFT code, 6 runs (145 atoms): 66 to 202 s each on 16 vCPUs (AMD EPYC).", "levels of the glass in our DFT code, once with HSE06 and twice with dielectric-dependent PBE0, 6 runs (145 atoms): 202 to 421 s each on 16 vCPUs (AMD EPYC, Intel Xeon).", "melt and quench of the insulator on the channel with PET-MAD, 10 runs (264 atoms): 854 to 2,635 s each on 16 vCPUs (AMD EPYC, Intel Xeon).", "r²SCAN relaxation of the stack in our DFT code, 10 runs (264 atoms): 91 to 209 s each on 16 vCPUs (AMD EPYC, Intel Xeon)."]}